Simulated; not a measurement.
{"formula": "LiAc3Co2O9", "space_group": "P-3m1", "property": "orbital make-up of the electronic states", "method": {"name": "r²SCAN+U (U = 2.3 eV on Co), with Löwdin's projections of the states", "program": "our DFT code", "known_error": "In our tests on eleven compounds of Cr to Ni, VASP's U, which acts on other orbitals than our DFT code's, gave the d states 1 to 9 points more of the valence edge, in one made the lowest empty state another band's, and moved the d states' centre up by up to 0.4 eV and the anion's p down by up to 0.6 in the five where those were compared, while another choice of orbitals often changes a share by 10 to 60% of itself."}, "notes": ["Our DFT code projects the states on free atoms' orbitals, made orthogonal by Löwdin's method, and our own script averages over energy, so counts and shares are approximate.", "A shell's centre is the mean energy of the middle 80% of its filled states, over all its element's atoms, and its marks are the means around their 10% and 90% points. Its count includes its share of the bonds, so a formally empty shell has one too.", "What a shell has below the lowest energy that is counted, as in the 2s bands of N, O and F, is left out, so its count can be short.", "Energies are from the valence-band top, and states are counted down to −12 eV. A shell may have gaps between its marks, so its centre is a mean and needn't be a level. Weight in a distant band can pull a mark far out, and the centre too.", "The U lowers the filled states of the shell that it acts on and raises the empty ones, so these figures depend on its size.", "The shares of the highest filled and the lowest empty state are means over any states that are degenerate with them. Those within 0.3 eV can differ, since a flatter band nearby can outweigh that state.", "The rest of the states lies in shells that aren't named, such as most elements' outer s, or in no orbital, as between the atoms. Most metals' empty p shells aren't projected on, so their neighbours' counts and shares take in part of that weight.", "The d shell of Ac is wide enough to take in part of the neighbours' states, so its weight in the filled states can be too high.", "The f shell of Ac is empty in the free atom, so its count is mixed in from other states, and its weight in the filled states depends much on the projection.", "The values leave out spin–orbit coupling.", "The remaining notes are on the crystal's structure and ground state.", "In our tests on oxides, the gap in r²SCAN with a U missed measured ones by 0.5 eV on average, and was about as often too wide as too narrow.", "With spin–orbit coupling a gap in r²SCAN+U is usually too narrow, so it needn't be nearer the real one than the gap without.", "r²SCAN+U can choose the wrong magnetic order, or give one to a crystal that really has none."], "caution": "The crystal's structure or ground state is in some doubt; see the notes after the results.", "structure": {"cell": {"a": 5.49, "c": 6.745}, "sites": [["Li", "1a", 0, 0, 0], ["Co", "2d", "1/3", "2/3", 0.3296], ["Ac", "1b", 0, 0, 0.5], ["Ac", "2d", "1/3", "2/3", 0.8367], ["O", "3f", 0.5, 0, 0.5], ["O", "6i", 0.175, 0.825, 0.1768]], "relaxed_in": "r²SCAN+U (U = 2.3 eV on Co)", "starting_structure": "a calculated one from the Alexandria database"}, "values": {"filled_shells": {"Co 3d": {"electrons_per_atom": 6.9, "centre_eV": -3.51, "lower_mark_eV": -5.3, "upper_mark_eV": -0.5}, "Ac 6d": {"electrons_per_atom": 1.0, "centre_eV": -2.49, "lower_mark_eV": -4.7, "upper_mark_eV": -0.8}, "Ac 5f": {"electrons_per_atom": 0.4, "centre_eV": -2.17, "lower_mark_eV": -4.9, "upper_mark_eV": -0.5}, "O 2p": {"electrons_per_atom": 4.8, "centre_eV": -2.11, "lower_mark_eV": -4.7, "upper_mark_eV": -0.4}}, "shares_within_0.3_eV_of_the_valence_band_top_percent": {"O 2p": 71, "Co 3d": 22, "Ac 6d": 2, "Ac 5f": 2, "the rest": 3}, "shares_within_0.3_eV_of_the_conduction_band_bottom_percent": {"Co 3d": 48, "O 2p": 45, "Ac 6d": 1, "the rest": 6}, "shares_of_the_highest_filled_state_percent": {"O 2p": 67, "Co 3d": 28, "Ac 5f": 2, "Ac 6d": 1, "the rest": 3}, "shares_of_the_lowest_empty_state_percent": {"Co 3d": 53, "O 2p": 38, "Ac 6d": 1, "the rest": 8}}, "ground_state": {"method": "r²SCAN+U", "program": "our DFT code", "energy_above_hull_meV_per_atom": 0, "magnetic_order": "antiferromagnetic"}, "notes_on_the_results": {"notes": ["The remaining notes are on the crystal's structure and ground state.", "The electrons with a U may settle in several states, and this is the lowest that a search found in this cell.", "The ground state's band edges weren't searched for again with spin–orbit coupling, so its gap with that may be too wide."]}, "run_times": {"this_property": ["Our DFT code, r²SCAN+U single point with density of states (30 atoms, 6×6×6 k-mesh, 12×12×12 k-mesh for the density of states, spin-polarised): 5.0 min on 16 vCPUs (AMD EPYC)."]}}